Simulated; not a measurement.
{"formula": "MgPd7Si2", "space_group": "I4/mmm", "property": "Bader charges", "method": {"name": "r²SCAN, with Bader's analysis of the density", "program": "our DFT code", "known_error": "In our tests on over 100 crystals, our DFT code's and VASP's mean charges of an element differed by 0.01 e in the median, and by about 0.3 e at most, in perchlorates, where our DFT code's match a calculation with all the electrons."}, "notes": ["Sites are numbered by element in the order of the structure's list, and are given only where an element's atoms differ by 0.05 e or more.", "A Bader charge is not an oxidation state: in a salt it's usually smaller, and in an alloy it also counts how the atoms share the space.", "Our own script averages the atoms' charges, and gives any maximum of the density on a bond between two like atoms of a non-metal or metalloid to those atoms.", "Electrons between the atoms, as in an electride, count as an atom's unless the density has a maximum there."], "values": {"mean_charges_e": {"Mg": 1.61, "Pd": -0.51, "Si": 0.99}, "charges_of_unlike_sites_e": {"Pd1": -0.61, "Pd2": -0.38, "Pd3": -0.56}, "mean_basin_volumes_Å3": {"Mg": 5.5, "Pd": 18.1, "Si": 10.0}}, "structure": {"cell": {"a": 3.963, "c": 19.414}, "sites": [["Mg", "2a", 0, 0, 0], ["Pd", "2b", 0, 0, 0.5], ["Pd", "4d", 0, 0.5, 0.25], ["Pd", "8g", 0, 0.5, 0.1038], ["Si", "4e", 0, 0, 0.327]], "relaxed_in": "r²SCAN", "starting_structure": "a calculated one from the Alexandria database"}, "ground_state": {"method": "r²SCAN", "program": "our DFT code", "energy_above_hull_meV_per_atom": 14, "magnetic_order": "none"}, "run_times": {"this_property": ["Our DFT code, r²SCAN single point with Bader charges (10 atoms, 675 k-points): 30 s on 4 vCPUs (AMD EPYC)."]}}